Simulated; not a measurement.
{"formula": "BaGd2O4", "space_group": "Fd-3m", "property": "Bader charges", "method": {"name": "r²SCAN, with Bader's analysis of the density", "program": "our DFT code", "known_error": "In our tests on over 100 crystals, our DFT code's and VASP's mean charges of an element differed by 0.01 e in the median, and by about 0.3 e at most, in perchlorates, where our DFT code's match a calculation with all the electrons."}, "notes": ["A Bader charge is not an oxidation state: in a salt it's usually smaller, and in an alloy it also counts how the atoms share the space.", "Our own script averages the atoms' charges, and gives any maximum of the density on a bond between two like atoms of a non-metal or metalloid to those atoms.", "The remaining notes are on the crystal's structure and ground state.", "The gap in r²SCAN is typically 20 to 30% too narrow, by our tests.", "r²SCAN can choose the wrong magnetic order, or give one to a crystal that really has none."], "caution": "The crystal's structure or ground state is in some doubt; see the notes after the results.", "values": {"mean_charges_e": {"Ba": 1.53, "Gd": 2.11, "O": -1.43}, "mean_basin_volumes_Å3": {"Ba": 28.4, "Gd": 15.3, "O": 17.3}}, "structure": {"origin_choice": 2, "cell": {"a": 10.088}, "sites": [["Ba", "8a", 0.125, 0.125, 0.125], ["Gd", "16d", 0.5, 0.5, 0.5], ["O", "32e", 0.2698, 0.2698, 0.2698]], "relaxed_in": "r²SCAN", "starting_structure": "a calculated one from the Open Quantum Materials Database"}, "ground_state": {"method": "r²SCAN", "program": "our DFT code", "energy_above_hull_meV_per_atom": 28, "magnetic_order": "antiferromagnetic"}, "notes_on_the_results": {"notes": ["The remaining notes are on the crystal's structure and ground state.", "The crystal lies 28 meV per atom above another structure of this formula, one from the Materials Project in space group Pnma."]}, "run_times": {"this_property": ["Our DFT code, r²SCAN single point with Bader charges (14 atoms, 6×6×6 k-mesh, spin-polarised): 35 s on 16 vCPUs (AMD EPYC)."]}}